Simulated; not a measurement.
{"formula": "Mo2Co5Rh", "space_group": "Amm2", "property": "magnetic ground state among collinear orders", "method": {"name": "r²SCAN", "program": "dft", "known_error": "On metals of V to Ni other than oxides and halides in our tests, it told rightly whether a magnet has a net moment or is an antiferromagnet in 82 of 96, made strong magnets' net moments 14% too large on average, and gave moments to 13 of 22 that have no magnetic order. Its competing phases and elements may have used any of our builds. Put on one zero, their energies agreed within 0.13 meV per atom in nine of ten, but about one magnetic run in fifty ended in another state."}, "notes": ["The moments are spins alone, and a site's is that within a sphere whose radius is about 0.4 of its atom's shortest bond.", "A label such as Mo1 counts that element's sites, in the structure's order.", "r²SCAN puts the magnetic metals Cr, Fe and Co too low in energy beside many of their compounds, so one that has been made can seem unstable, most of all where that element is among its competing phases.", "Plain r²SCAN's moments in the antiferromagnetic metals that we tested were about right where the measured ones are large, but 1 to 2 μB too high where those are about 2 μB or less. Plain r²SCAN also gives moments, small or large, to many metals that have no magnetic order."], "caution": "Some of these results are doubtful; see the notes after them.", "structure": {"cell": {"a": 4.174, "b": 5.228, "c": 8.829}, "sites": [["Mo", "2a", 0, 0, 0], ["Mo", "2b", 0.5, 0, 0.3286], ["Co", "2a", 0, 0, 0.4999], ["Co", "4d", 0, 0.2474, 0.2413], ["Co", "4e", 0.5, 0.2454, 0.5798], ["Rh", "2b", 0.5, 0, 0.8232]], "relaxed_in": "r²SCAN", "starting_structure": "a calculated one from the Open Quantum Materials Database"}, "values": {"magnetic_order": "antiferromagnetic", "kind_of_order_is_decided_in_this_method": true, "net_moment_μB_per_formula_unit": 0.0, "site_moments_μB": {"Mo1": [0.12, -0.12], "Mo2": [0.1, -0.1], "Co1": [1.32, -1.32], "Co2": [1.32, -1.32], "Co3": [1.35, -1.35], "Rh": [0.18, -0.18]}, "list_of_orders": [{"order": "the ground state's order (spins opposed in none of the Co1–Co2 pairs at 2.52 Å, none of the Co2–Co3 pairs at 2.53 Å and all of the Co1–Co2 pairs at 2.62 Å)", "energy_meV_per_magnetic_atom": -26}, {"order": "parallel spins (1.0 μB on Co)", "energy_meV_per_magnetic_atom": 0}, {"order": "spins opposed in half of the Co1–Co2 pairs at 2.52 Å, half of the Co2–Co3 pairs at 2.53 Å and half of the Co1–Co2 pairs at 2.62 Å", "energy_meV_per_magnetic_atom": 2.3}, {"order": "spins opposed in all of the Co1–Co2 pairs at 2.52 Å, all of the Co2–Co3 pairs at 2.53 Å and none of the Co1–Co2 pairs at 2.62 Å", "energy_meV_per_magnetic_atom": 5.4}]}, "ground_state": {"method": "r²SCAN", "program": "dft", "energy_above_hull_meV_per_atom": 105}, "notes_on_the_results": {"notes": ["By their coarse meshes of k-points, the list's energies can be several meV off.", "Spins are parallel out to 2.59 Å, and opposed in all of the Co1–Co2 pairs at 2.62 Å and in none of the Co2–Co2 pairs at 2.64 Å.", "This is the lowest state found from 23 collinear starts. The list's distances and energies, per Co, are from rougher runs with fewer k-points, on the structure relaxed from parallel spins. With the two compared states relaxed and with the full k-points, this state lies 31 meV per Co below parallel spins. The list leaves out further states, from +21 up."]}}